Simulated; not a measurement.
{"formula": "C14H8O4", "space_group": "P2_1/c", "property": "spin–orbit splittings at the band edges", "method": {"name": "r²SCAN with spin–orbit coupling", "program": "dft", "known_error": "In our tests on 11 semiconductors with no atom heavier than tellurium, r²SCAN's split-off energies were typically 5% under the measured ones (in Carrier and Wei, arXiv:cond-mat/0403409), while its gaps are usually too narrow, and its spin splittings have had only one test against measurement (Sakano et al., arXiv:1205.3005)."}, "notes": ["The bands, and so the gap, were made self-consistent with spin–orbit coupling, with no atom moved.", "The crystal has an inversion, which with time reversal keeps every level twofold, so no band's spins are split.", "Coordinates of k are in the reciprocal axes of the conventional cell."], "caution": "The crystal's structure or ground state is in some doubt; see the notes after the results.", "structure": {"cell": {"a": 6.067, "b": 5.144, "c": 15.297, "beta": 94.09}, "sites": [["C", "4e", 0.0009, 0.1376, 0.1396], ["C", "4e", 0.0015, 0.6828, 0.9281], ["C", "4e", 0.1663, 0.6439, 0.3024], ["C", "4e", 0.1704, 0.0051, 0.4389], ["C", "4e", 0.1748, 0.1917, 0.5104], ["C", "4e", 0.3343, 0.6745, 0.8117], ["C", "4e", 0.3389, 0.0077, 0.3797], ["H", "4e", 0.1326, -0.0048, 0.1461], ["H", "4e", 0.1642, 0.5058, 0.2487], ["H", "4e", 0.4633, 0.6693, 0.7662], ["H", "4e", 0.4812, 0.2049, 0.9366], ["O", "4e", 0.3238, 0.1434, 0.0197], ["O", "4e", 0.4951, 0.6784, 0.1139]], "relaxed_in": "r²SCAN+rVV10", "starting_structure": "a measured one from the Crystallography Open Database"}, "values": {"r²SCAN_gap_without_the_coupling_eV": 1.75, "r²SCAN_gap_with_the_coupling_eV": 1.75, "valence_top_at": "near k = (0.33, 0.42, 0.25)", "conduction_bottom_at": "near k = (0, 0.46, 0)", "valence_spin_splitting_meV": 0, "valence_spin_splitting_coefficient_α_eV_Å": 0, "conduction_spin_splitting_meV": 0, "conduction_spin_splitting_coefficient_α_eV_Å": 0}, "ground_state": {"method": "r²SCAN+rVV10", "program": "dft", "energy_above_hull_meV_per_atom": 218, "magnetic_order": "none"}, "notes_on_the_results": {"notes": ["Without the coupling, neither edge is a threefold level that lies clear of the other bands, so no split-off energy is given.", "The remaining notes are on the crystal's structure and ground state.", "Its volume ends 5% smaller than in the measured structure from which it began. The calculation leaves out thermal and zero-point expansion.", "In our tests on crystals of molecules, so narrow a gap in r²SCAN+rVV10 was typically 25 to 40% narrower than HSE06's, which may itself be too narrow."]}, "run_times": {"this_property": ["r²SCAN single point, 2 runs (52 atoms): 8 s (24 k-points) and 11 s (80 k-points) on 16 vCPUs (AMD EPYC).", "r²SCAN single point with band energies, 3 runs (52 atoms, 24 k-points): from 7 s (bands at 18 k-points) to 14 s (bands at 56 k-points) on 16 vCPUs (AMD EPYC), summing to 31 s.", "r²SCAN+SOC single point with band energies (52 atoms, 24 k-points, with a search for the band edges over many further k-points): 17 s on 16 vCPUs (AMD EPYC).", "Together these used 18 vCPU-minutes."]}}